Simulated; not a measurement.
{"formula": "Ir2CuZn3", "space_group": "Cmmm", "property": "Bader charges", "method": {"name": "r²SCAN, with Bader's analysis of the density", "program": "our DFT code", "known_error": "In our tests on over 100 crystals, our DFT code's and VASP's mean charges of an element differed by 0.01 e in the median, and by about 0.3 e at most, in perchlorates, where our DFT code's match a calculation with all the electrons."}, "notes": ["Sites are numbered by element in the order of the structure's list, and are given only where an element's atoms differ by 0.05 e or more.", "A Bader charge is not an oxidation state: in a salt it's usually smaller, and in an alloy it also counts how the atoms share the space.", "Our own script averages the atoms' charges, and gives any maximum of the density on a bond between two like atoms of a non-metal or metalloid to those atoms.", "Electrons between the atoms, as in an electride, count as an atom's unless the density has a maximum there.", "The values leave out spin–orbit coupling."], "structure": {"cell": {"a": 4.124, "b": 12.438, "c": 3.1}, "sites": [["Ir", "4i", 0, 0.3398, 0], ["Cu", "2a", 0, 0, 0], ["Zn", "2c", 0.5, 0, 0.5], ["Zn", "4j", 0, 0.1682, 0.5]], "relaxed_in": "r²SCAN", "starting_structure": "a calculated one from the Alexandria database"}, "values": {"mean_charges_e": {"Ir": -0.78, "Cu": 0.06, "Zn": 0.5}, "charges_of_unlike_sites_e": {"Zn1": 0.45, "Zn2": 0.53}, "mean_basin_volumes_Å3": {"Ir": 18.2, "Cu": 12.1, "Zn": 10.3}}, "ground_state": {"method": "r²SCAN", "program": "our DFT code", "energy_above_hull_meV_per_atom": 12, "magnetic_order": "none"}, "run_times": {"this_property": ["Our DFT code, r²SCAN single point with Bader charges (6 atoms, 1,080 k-points): 24 s on 4 vCPUs (AMD EPYC)."]}}